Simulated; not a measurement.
{"defect": "Al in place of Hf", "place": "3.2 Å from the electrode's outer plane at interface 1, in the monoclinic HfO₂", "stack": "monoclinic HfO₂(001) between TaN(001) electrodes", "series": ["Al in place of the oxide's cation, in a stack of monoclinic HfO₂(001) between TaN(001) electrodes, by its depth", "Impurities in place of the oxide's cation at interface 1, in a stack of monoclinic HfO₂(001) between TaN(001) electrodes, by the element", "Al in place of the oxide's cation at the interface, for monoclinic HfO₂ between electrodes, by the electrode"], "model": "The clean cell has 310 atoms and an area of 132 Å², with sides of 11.5 and 11.6 Å. It repeats the electrode and the oxide with no vacuum, so it's a shorted capacitor with two interfaces, whose outer planes of metal are 19.0 Å apart. The electrode is 5 atomic planes of stoichiometric rock-salt TaN(001). It's strained by +3.4% and +2.0% in the plane, to fit the oxide, which has r²SCAN's lattice. The oxide has its exact formula, with no further oxygen for the electrode. From interface 1 to 2, its planes of 10 cations have 12, 18, 20, 20, 20, 19 and 11 O atoms before, between and after them. The electrode has drawn O outwards, so that the oxide's outer layers are rebuilt and have O vacancies of their own. The learned potential PET-MAD annealed its faces from 2200 K, with springs that kept the electrode whole and the layers from mixing. r²SCAN took the lowest of 2 such stacks, tried 28 local disturbances on it (none of the last round lowered it by over 0.06 eV), and relaxed its atoms and period. It is one model, and a real interface has many structures. ", "method": "Plane-wave PAW DFT, with waves that fade out about a cutoff of 510 eV and end at 561, a shifted 2×2×1 k-mesh and 0.2 eV of Gaussian smearing, extrapolated to none. The meta-GGA r²SCAN relaxed all the atoms. The screened hybrid HSE06, the meta-GGA LAK and the GGA PBEsol are single points on its structures. Each functional's last run had a search for lower electronic states, and a free spin unless a note says otherwise. A hybrid gives the oxide the widest gap of these, and is the least suited to the metal. The learned potential PET-MAD relaxed 27 starts at this site. r²SCAN relaxed 4 of the resulting forms. Before r²SCAN's lowest form was chosen, another learned potential relaxed 64 distortions of the best so far, and r²SCAN relaxed 3 of the new forms that it gave. The lattice is the clean stack's. Every formation energy includes r²SCAN's step to a 4×4×1 mesh, which is +0.01 eV. The oxide's band edges are its bulk's in the same functional, lined up by the potential at its inner atoms. The cell is neutral, so any charge on the defect comes from the electrodes, whose Fermi level sets it. Every value is for this cell's 7.5 × 10¹³ defects per cm², with no correction to a lone defect. Inside the oxide that density favours smaller charges, lowers a positive defect's levels and raises a negative one's. No value has vibrations or temperature.", "known_errors": "Against 10 measured barriers for electrons, in stacks with stoichiometric interfaces, HSE06 was 1.34 eV off on average (42% of their size), mostly too low. That failed our check, as it did no better between like cases than predicting no change. Against 8 measured barriers for electrons, in stacks with oxidised interfaces, HSE06 was 0.80 eV off on average (25% of their size), mostly too low. That failed our check, as it did no better between like cases than predicting no change. A defect's shift of the barrier had the measured sign in 9 of 9 cases in HSE06, as a median over sites, though 7 of those medians were under 0.1 eV. No formation energy or size of a shift was checked. Where this model's barriers differ from a real gate's, a defect inside the oxide can take another charge there, and its energy differs by about its charge times that. In r²SCAN, doubling the cell's area (at one k-point) lowered the formation energies of charged defects inside the oxide by 0.07 to 0.21 eV in HfO₂ (four cases, averaging 3.5% of their mean size) and by 0.4 to 0.5 eV in SiO₂ (three, 23%). It moved two in amorphous Al₂O₃ by −0.1 and +0.7 eV, the second of which had rebuilt the small cell's glass, and two at an interface by up to 0.06 eV. A harder search, from other random starts, agreed within 0.02 eV in 22 of 23 sampled cases, and lowered one O vacancy in a glass by 1.4 eV (23%). Both used only PET-MAD. Further starts from another learned potential lowered 5 of 50 cases by over 0.1 eV, by a median of 0.4 eV (19%) and up to 4.8, and the method says whether this case had those. No search annealed, so a lower form can still be missed, above all in a glass.", "notes": ["In r²SCAN O164 has left its site, 4.5 Å from the electrode's outer plane at interface 1, in the monoclinic HfO₂, for a place 1.7 Å away and 4.3 Å from the electrode's outer plane at interface 1, in the monoclinic HfO₂. So the values are of the defect together with that rearrangement.", "The clean oxide has filled states of its own in its gap, 0.5 eV under the Fermi level in r²SCAN.", "So the bands' shifts may include about that much of the stack's own rearrangement."], "conventions": "A formation energy exchanges atoms with fcc Al and hcp Hf. A solid element has its r²SCAN structure and no spin, and a hybrid's energy for a metal is a doubtful zero. Edges and peaks count from the Fermi level, and the near atoms' places from the defect, with z rising through the oxide from interface 1 to 2. The barrier runs from the Fermi level to the oxide's conduction edge. The bands' shift fades towards a far electrode because the two are shorted. The barrier's shift follows that of the bands back to the nearer interface, and a positive one raises the electrode's effective work function. A peak is one in the density of Kohn–Sham states on the oxide's atoms near the defect, between −5 and +2.8 eV, and isn't a charge transition level. An orbital of both spins that lay wholly on those atoms would count as two states.", "the_site_in_the_clean_stack_in_r²SCAN": [{"atom": "Hf141", "bonds_angstrom": ["O 2.02", "O 2.13", "O 2.16", "O 2.19", "N 2.23", "O 2.36", "O 2.64"], "bader_charge": 2.65}], "agreement_of_the_functionals": {"formation_energy": "the same sign in all, with a spread of 0.49 eV, or 28% of its mean size", "shift_of_the_barrier": "the same sign in all, with a spread of 0.02 eV, or 20% of its mean size"}, "relaxed_structure": {"r²SCAN": {"bonds_angstrom": {"Al311": {"O155": 1.79, "O140": 1.83, "O161": 1.87}}, "new_bonds_between_host_atoms_angstrom": {"O131–Hf143": 2.2, "O164–Hf178": 2.24}, "broken_bonds_angstrom": {"Hf149–O169": 3.02, "Hf150–O165": 2.93, "O164–Hf179": 3.78}, "largest_move_of_a_host_atom_angstrom": {"within 5 Å": 1.71, "beyond": 0.31}, "near_atoms_angstrom": {"Al311": [0.0, 0.0, 0.0], "O155": [0.99, 1.02, -1.08], "O140": [-0.61, -1.34, -1.09], "O161": [-0.95, 1.1, 1.17], "Hf150": [0.29, -2.81, -0.01], "O156": [-2.57, -0.88, 1.17], "Hf175": [0.36, 2.11, 2.34], "O185": [0.31, 3.07], "O170": [-0.03, -2.56, 2.06], "Hf179": [1.6, -1.56, 2.59], "N113": [-1.43, 0.6, -3.09], "Ta117": [0.84, 0.95, -3.22], "O134": [3.2, -0.76, -1.18], "Hf149": [3.13, 1.3, -0.85], "Ta124": [-0.93, -1.35, -3.19], "N112": [1.2, -1.24, -3.31], "O131": [-2.2, 2.7, -1.37]}}}, "other_minima_without_the_electronic_search": {"r²SCAN": [{"eV_higher": 0.07, "bonded_to": "four O"}, {"eV_higher": 0.32, "bonded_to": "five O"}, {"eV_higher": 0.38, "bonded_to": "four O"}]}, "electrons": {"HSE06": {"oxide_edges_nearest_the_defect_in_the_clean_stack_eV": {"valence": -4.74}, "those_edges_as_the_layer_of_defects_shifts_them_eV": {"valence": -4.57, "conduction": 1.11}, "peaks_that_it_adds_in_that_gap": [{"eV": -1.52, "state": "filled", "states_on_the_near_atoms": 1.5, "mostly_on": ["Al311", "Hf179", "Hf150"]}, {"eV": 0.89, "state": "empty", "states_on_the_near_atoms": 1.0, "mostly_on": ["Hf179", "Hf150"]}], "bader_electrons_gained_by_the_electrode": -0.57, "bader_charges": {"Al311": 1.71, "O155": -1.54, "O140": -1.5, "O161": -1.5}, "their_changes_from_the_clean_stack": {"O155": -0.18, "O140": -0.13, "O161": -0.13}, "spin_on_the_near_atoms_muB": 0.0, "shift_of_the_oxide's_bands_eV_by_distance_from_that_interface": {"4 Å": 0.16, "7 Å": 0.08, "10 Å": 0.06, "12 Å": 0.04, "15 Å": 0.03}}, "LAK": {"oxide_edges_nearest_the_defect_in_the_clean_stack_eV": {"valence": -4.12}, "those_edges_as_the_layer_of_defects_shifts_them_eV": {"valence": -3.98, "conduction": 0.82}, "peaks_that_it_adds_in_that_gap": [{"eV": -1.39, "state": "filled", "states_on_the_near_atoms": 1.5, "mostly_on": ["Al311", "Hf179", "Hf150"]}, {"eV": 0.56, "state": "empty", "states_on_the_near_atoms": 1.0, "mostly_on": ["Hf179", "Hf150"]}], "bader_electrons_gained_by_the_electrode": -0.56, "bader_charges": {"Al311": 1.68, "O155": -1.55, "O140": -1.5, "O161": -1.5}, "their_changes_from_the_clean_stack": {"O155": -0.18, "O140": -0.13, "O161": -0.13}, "spin_on_the_near_atoms_muB": 0.0, "shift_of_the_oxide's_bands_eV_by_distance_from_that_interface": {"4 Å": 0.12, "7 Å": 0.06, "10 Å": 0.05, "12 Å": 0.04, "15 Å": 0.03}}, "r²SCAN": {"oxide_edges_nearest_the_defect_in_the_clean_stack_eV": {"valence": -3.95}, "those_edges_as_the_layer_of_defects_shifts_them_eV": {"valence": -3.8, "conduction": 0.78}, "peaks_that_it_adds_in_that_gap": [{"eV": -1.19, "state": "filled", "states_on_the_near_atoms": 1.6, "mostly_on": ["Al311", "Hf150", "Hf179"]}, {"eV": 0.61, "state": "empty", "states_on_the_near_atoms": 0.9, "mostly_on": ["Hf179", "Hf150"]}], "bader_electrons_gained_by_the_electrode": -0.54, "bader_charges": {"Al311": 1.74, "O155": -1.53, "O140": -1.49, "O161": -1.49}, "their_changes_from_the_clean_stack": {"O155": -0.19, "O140": -0.14, "O161": -0.14}, "spin_on_the_near_atoms_muB": 0.0, "shift_of_the_oxide's_bands_eV_by_distance_from_that_interface": {"4 Å": 0.13, "7 Å": 0.07, "10 Å": 0.05, "12 Å": 0.04, "15 Å": 0.03}}, "PBEsol": {"oxide_edges_nearest_the_defect_in_the_clean_stack_eV": {"valence": -3.52}, "those_edges_as_the_layer_of_defects_shifts_them_eV": {"valence": -3.37, "conduction": 0.6}, "peaks_that_it_adds_in_that_gap": [{"eV": -1.0, "state": "filled", "states_on_the_near_atoms": 1.6, "mostly_on": ["Al311", "Hf150", "Hf179"]}, {"eV": 0.51, "state": "empty", "states_on_the_near_atoms": 0.9, "mostly_on": ["Hf179", "Hf150"]}], "bader_electrons_gained_by_the_electrode": -0.51, "bader_charges": {"Al311": 1.75, "O155": -1.48, "O140": -1.44, "O161": -1.44}, "their_changes_from_the_clean_stack": {"O155": -0.2, "O140": -0.15, "O161": -0.15}, "spin_on_the_near_atoms_muB": 0.0, "shift_of_the_oxide's_bands_eV_by_distance_from_that_interface": {"4 Å": 0.13, "7 Å": 0.08, "10 Å": 0.05, "12 Å": 0.04, "15 Å": 0.03}}}, "run_times": ["search of the defect's forms with the learned potential PET-MAD (310 atoms): 420 s on 16 vCPUs (AMD EPYC).", "relaxation with r²SCAN (310 atoms): 14 s on one H200.", "single point with r²SCAN, 3 runs (310 atoms): 575 to 7,022 s each on 32 vCPUs (AMD EPYC, AMD EPYC 9755).", "relaxation with r²SCAN, 7 runs (310 atoms): 503 to 2,146 s each on 32 vCPUs (AMD EPYC, AMD EPYC 9755, Intel Xeon).", "relaxations with a learned potential, and not DFT (310 atoms): 15 s on one shared H100.", "single point with r²SCAN (310 atoms): 28 s on one H100.", "relaxation with r²SCAN (310 atoms): 58 s on one H100.", "single point with HSE06 (310 atoms): 318 s on one H200.", "single point with HSE06 (310 atoms): 445 s on one H100.", "single point with LAK (310 atoms): 2,741 s on 32 vCPUs (AMD EPYC).", "single point with LAK (310 atoms): 115 s on one H100.", "single point with PBEsol (310 atoms): 1,035 s on 32 vCPUs (AMD EPYC).", "single point with PBEsol (310 atoms): 64 s on one H100."]}